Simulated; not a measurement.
{"property": "how strain changes a point defect's energies", "host": "bcc W", "formula": "W", "defect": "Pd on a site of W", "symbol": "Pd_W", "method": "Plane-wave PAW DFT, in a supercell of 128 sites with 6×6×6 k-points, Methfessel–Paxton smearing of 0.2 eV and the defect's own symmetry, at 0 K and without vibrations, dispersion or spin–orbit coupling. It started on that site and was rattled and relaxed, and no other site was searched. PBEsol relaxed the atoms to 0.005 eV/Å without strain, and to 0.01 at each strain of the series. r²SCAN and RPBE each moved the atoms again, without strain. Each method has its own lattice and elastic constants, and its cutoff's middle is 390 eV in PBEsol, 450 eV in r²SCAN and 390 eV in RPBE. Each relaxed cell was searched for lower electronic states of that symmetry. A strained one starts from the unstrained structure and magnetic order, so another form may come lower under strain. Dipoles come from the stress less the perfect supercell's, averaged over the defect's own symmetry.", "known_error": "On about 4×4×4 k-points the main method (PBEsol, or RPBE in Fe, Co and Ni) missed 63 measured volumes of solutes and vacancies in elemental metals by just over 25% of their mean size on average, with every clear sign right, which narrowly fails a mark that was set beforehand. It was worst in iron and for both vacancies that were checked, whose contractions came out about twice the measured ones. No compound was checked. The series' departures from straight lines depend on the k-mesh, and are unsure.", "definitions": "Strain and stress are positive in tension. The conventional cell's a lies along x and its b in the plane of x and y, and tensors are listed as xx, yy, zz, yz, xz and xy. The elastic dipole is minus the formation energy's slope in the strain, with the atoms' chemical potentials fixed. The relaxation volume is that energy's slope in the pressure, where 1 Å³ is 6.24 meV/GPa. It's the crystal's change of volume at a fixed number of sites. An atom's listed neighbours are only its nearest, and may leave out bonds that are over about a tenth longer. Under biaxial strain the crystal is a film on the named plane with a free face, and under uniaxial stress a bar along the named direction with free sides, both by linear elasticity.", "notes": [], "host_crystal": {"space_group": "Im-3m", "a_b_c_Å": {"PBEsol": [3.154, 3.154, 3.154], "r²SCAN": [3.169, 3.169, 3.169], "RPBE": [3.197, 3.197, 3.197]}, "volume_per_atom_Å3": {"PBEsol": 15.69, "r²SCAN": 15.91, "RPBE": 16.34}, "bulk_modulus_GPa": {"PBEsol": 322, "r²SCAN": 319, "RPBE": 293}, "elastic_constants_in_PBEsol_GPa": {"C11": 549, "C12": 209, "C44": 149}}, "structure_in_PBEsol": {"point_group_within_0.04_Å": "m-3m", "in_words": "One Pd has 8 W at 2.76 Å, and lies on a site of W, which in the perfect crystal has 8 neighbours at a mean 2.73 Å.", "nearest_atoms_Å": ["Pd 0.00 0.00 0.00", "W 1.60 1.60 -1.60", "W -1.60 -1.60 1.60", "W -1.60 -1.60 -1.60", "W -1.60 1.60 -1.60", "W 1.60 1.60 1.60", "W 1.60 -1.60 -1.60", "W 1.60 -1.60 1.60", "W -1.60 1.60 1.60"]}, "Bader_charges_and_volumes_in_PBEsol": "Pd -0.74 e and 15.8 Å³", "elastic_dipole_eV": {"PBEsol": [-1.3, -1.3, -1.3, 0.0, 0.0, 0.0], "r²SCAN": [-1.2, -1.2, -1.2, 0.0, 0.0, 0.0], "RPBE": [-0.5, -0.5, -0.5, 0.0, 0.0, 0.0]}, "relaxation_volume_Å3": {"PBEsol": -0.6, "r²SCAN": -0.6, "RPBE": -0.3}, "slopes_of_the_formation_energy": {"meV_per_%_of_biaxial_strain": {"(1 1 0)": {"PBEsol": 15, "r²SCAN": 14, "RPBE": 6}}, "meV_per_%_of_strain_under_uniaxial_stress": {"[1 0 0]": {"PBEsol": 6, "r²SCAN": 6, "RPBE": 2}}}, "agreement_of_the_methods": "Each of the defect's volumes and slopes has 3 methods. Of the 1 that aren't close to zero, they agree on every sign, and their range is a median 59% of the largest size.", "series_in_PBEsol": {"hydrostatic_pressure": {"volume_change_%": [-1.5, 0.0, 1.5], "pressure_GPa": [5.0, 0.0, -4.67], "defect": {"change_in_formation_energy_meV": [-22, 0, 17], "mean_distance_from_Pd_to_its_8_nearest_W_Å": [2.75, 2.764, 2.78]}}, "biaxial_strain_on_(1 1 0)": {"strain_%": [-2.0, -1.0, 0.0, 1.0, 2.0], "stress_GPa": [-12.59, -5.97, 0.0, 5.35, 10.14], "volume_change_per_unit_strain": 1.17, "defect": {"change_in_formation_energy_meV": [-62, -24, 0, 6, 0], "mean_distance_from_Pd_to_its_8_nearest_W_Å": [2.741, 2.753, 2.764, 2.776, 2.788]}}, "uniaxial_stress_along_[1 0 0]": {"strain_%": [-1.0, 0.0, 1.0], "stress_GPa": [-4.45, 0.0, 4.21], "volume_change_per_unit_strain": 0.45, "defect": {"change_in_formation_energy_meV": [-18, 0, -6], "mean_distance_from_Pd_to_its_8_nearest_W_Å": [2.76, 2.764, 2.769]}}}, "run_times": ["PBEsol relaxation, in the DFT code (128 atoms): 132 s on 32 vCPUs (AMD EPYC 9755).", "PBEsol relaxation and search for lower states of the perfect supercell, in the DFT code (128 atoms): 66 s on 32 vCPUs (AMD EPYC).", "PBEsol relaxation and search for lower states, in the DFT code (128 atoms): 316 s on 32 vCPUs (Intel Xeon).", "PBEsol relaxations and searches for lower states under strain of the perfect supercell, in the DFT code, 3 runs (128 atoms): 230 to 774 s each on 32 vCPUs (AMD EPYC).", "PBEsol relaxations and searches for lower states under strain, in the DFT code, 3 runs (128 atoms): 1,464 to 5,883 s each on 32 vCPUs (AMD EPYC 9755, Intel Xeon).", "r²SCAN relaxation and search for lower states of the perfect supercell, in the DFT code (128 atoms): 96 s on 32 vCPUs (AMD EPYC).", "r²SCAN relaxation and search for lower states, in the DFT code (128 atoms): 926 s on 32 vCPUs (AMD EPYC 9755).", "RPBE relaxation and search for lower states of the perfect supercell, in the DFT code (128 atoms): 68 s on 32 vCPUs (AMD EPYC).", "RPBE relaxation and search for lower states, in the DFT code (128 atoms): 509 s on 32 vCPUs (AMD EPYC 9755)."]}